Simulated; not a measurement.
{"formula": "LiCaBiF6", "space_group": "P-31c", "property": "Bader charges", "method": {"name": "r²SCAN, with Bader's analysis of the density", "program": "our DFT code", "known_error": "In our tests on over 100 crystals, our DFT code's and VASP's mean charges of an element differed by 0.01 e in the median, and by about 0.3 e at most, in perchlorates, where our DFT code's match a calculation with all the electrons."}, "notes": ["A Bader charge is not an oxidation state: in a salt it's usually smaller, and in an alloy it also counts how the atoms share the space.", "Our own script averages the atoms' charges, and gives any maximum of the density on a bond between two like atoms of a non-metal or metalloid to those atoms.", "The values leave out spin–orbit coupling.", "The remaining notes are on the crystal's structure and ground state.", "Without spin–orbit coupling, the gap in r²SCAN of a compound of Pb, Bi or Po can be far wider than the real one, as it is in PbTe and Bi₂Te₃.", "With spin–orbit coupling a gap in r²SCAN is usually too narrow, so it needn't be nearer the real one than the gap without."], "structure": {"cell": {"a": 5.468, "c": 9.953}, "sites": [["Li", "2c", "1/3", "2/3", 0.25], ["Ca", "2d", "2/3", "1/3", 0.25], ["Bi", "2b", 0, 0, 0], ["F", "12i", 0.0262, 0.3518, 0.1336]], "relaxed_in": "r²SCAN", "starting_structure": "a calculated one from the Alexandria database"}, "values": {"mean_charges_e": {"Li": 0.92, "Ca": 1.68, "Bi": 2.27, "F": -0.81}, "mean_basin_volumes_Å3": {"Li": 3.0, "Ca": 11.6, "Bi": 17.7, "F": 16.1}}, "ground_state": {"method": "r²SCAN", "program": "our DFT code", "energy_above_hull_meV_per_atom": 79, "magnetic_order": "none"}, "run_times": {"this_property": ["Our DFT code, r²SCAN single point with Bader charges (18 atoms, 196 k-points): 21 s on 4 vCPUs (Intel Xeon)."]}}